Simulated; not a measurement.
{"formula": "NiMnO3", "space_group": "R-3", "property": "quasiparticle band gap", "method": {"name": "G₀W₀ from r²SCAN, without phonons or spin–orbit coupling, but for the values that name the coupling", "program": "VASP 6.6.1", "known_error": "In our tests on 16 magnetic insulators of 3d metals, G₀W₀ from r²SCAN missed the measured gap, mostly an optical one, by 0.35 eV on average and by 1.1 at worst, and was usually too narrow."}, "notes": ["The least direct gap is taken within one spin.", "VASP gives the quasiparticle levels, in the ground state's magnetic order, and our own scripts extrapolate them in k-points and basis and interpolate them between k-points.", "Coordinates of k are in the reciprocal axes of the conventional cell.", "The remaining notes are on the crystal's structure and ground state.", "r²SCAN+U can choose the wrong magnetic order, or give one to a crystal that really has none."], "caution": "Some of these results are doubtful; see the notes after them.", "structure": {"cell": {"a": 4.908, "c": 13.618}, "sites": [["Ni", "6c", 0, 0, 0.1441], ["Mn", "6c", 0, 0, 0.3433], ["O", "18f", 0.0192, 0.3148, 0.2554]], "relaxed_in": "r²SCAN+U (U = 2.4 eV on Ni and 1.7 eV on Mn)", "starting_structure": "a calculated one from the Materials Project"}, "values": {"band_gap_eV": 2.42, "gap_type": "indirect, but nearly direct", "valence_top_at": "near k = (0.38, −0.27, 0.78)", "conduction_bottom_at": "near k = (0.62, −0.33, 0.22)", "least_direct_gap_eV": 2.48, "least_direct_gap_at": "near k = (0.41, −0.3, 0.64)", "numerical_error_eV": 0.1, "band_gap_with_spin_orbit_eV": 2.41, "band_gap_in_r²SCAN_eV": 1.73, "distance_between_the_two_spins'_valence_tops_eV": 0.27, "distance_between_the_two_spins'_conduction_bottoms_eV": 0.11, "quasiparticle_weight_at_valence_top": 0.64, "quasiparticle_weight_at_conduction_bottom": 0.67}, "measured": ["Measured on NiMnO3 (rhombohedral, R-3): band gap 2.2 eV (nanostructure, UV-visible absorption)."], "ground_state": {"method": "r²SCAN+U", "program": "our DFT code", "energy_above_hull_meV_per_atom": 0, "band_gap_eV": 2.22, "magnetic_order": "ferrimagnetic"}, "notes_on_the_results": {"notes": ["The d orbitals of Mn and Ni are filled as in the ground state, but neither r²SCAN nor G₀W₀ has a U.", "Both edges belong to the majority spin.", "Other k-points, in another valley or along a flat band, lie so near an edge in energy that whether the gap is direct is too close to tell.", "The valence top of the majority spin lies 0.27 eV above the other spin's, and the conduction bottom of the majority spin lies 0.11 eV below the other spin's. The two bottoms lie 0.69 eV apart in r²SCAN+U and 0.29 eV apart in r²SCAN. In r²SCAN+U the valence top belongs to the other spin.", "By their charge within the atoms' spheres, at the nearest k-points that were calculated, the states at the top are 69% Ni d and 18% O p, and those at the bottom 51% Mn d, 21% Ni d and 14% O p. Those at the other spin's bottom are 74% Mn d. In these runs r²SCAN's own gap is 1.73 eV, and these two states lie 1.79 eV apart in it. The electrons' permittivity ε∞, in the RPA on r²SCAN's orbitals, is 8.3 on the finest mesh. The quasiparticles' weights Z are 0.64 at the top and 0.67 at the bottom.", "Convergence: meshes of 8 and 16 k-points, with the screening and the empty bands cut off at 100 eV, put the two edge states 2.75 eV apart. Extrapolating the mesh changes that by +0.01 eV, and extrapolating the basis by −0.34 eV. These steps are numerical, and only their sum is G₀W₀'s gap. The basis's effect was found on a coarse mesh, with cutoffs of up to 400 eV, and carried to these states by a fit on their orbitals. The gap's numerical error is about ±0.10 eV, mostly from the basis. The error of the conduction bottoms' distance is about ±0.10 eV.", "With spin–orbit coupling and the spins along c, the gap is 2.41 eV and the two spins' conduction bottoms lie 0.12 eV apart. The shifts are those of like states in self-consistent r²SCAN+U, at the edges' k-points and others near them in energy. That run has a U of 4 eV, starts from the collinear filling of the d orbitals, and tries no other."]}, "run_times": {"this_property": ["Our DFT code, r²SCAN+U single point with band energies (10 atoms, 432 k-points, bands at 2 k-points, spin-polarised): 22 s on 4 vCPUs (AMD EPYC)."]}}